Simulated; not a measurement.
{"property": "segregation of a dopant, solute or vacancy to a planar fault", "host": "Pt", "host_structure": "fcc", "fault": "intrinsic stacking fault on (1 1 1)", "guest": "Ga on a site of Pt", "series": ["Guests on sites of Pt at the intrinsic stacking fault on (1 1 1) in fcc Pt"], "definition": "A segregation energy is that of the cell with the guest at a site, less that with it at the reference, 12.6 Å from the fault's middle. A negative one means that the fault binds the guest.", "method": "r²SCAN, with plane waves and PAW, in a fixed periodic cell of 132 sites, in which the faults lie 25 Å apart and the guest 9.7 Å from its images. The learned potential PET-MAD, which knows no charge, relaxed 15 starts, with the guest or its neighbours pushed off each site. r²SCAN relaxed every atom, from each ideal site, keeping each start's symmetry. The plane waves faded out smoothly about a cutoff of 570 eV, with Gaussian smearing of 0.2 eV, and energies are taken to zero width. It was relaxed on 4×4×1 k-points, and its energy is on 7×7×2. The DFT code's search for lower electronic states ran on each final structure, on the coarser mesh, and included magnetic ones. PBEsol and RPBE repeated the main sites as single points on r²SCAN's structures, at 330 and 330 eV. The structures were scaled by 0.994 for PBEsol and 1.013 for RPBE, which brings the pure host to that functional's own volume. There is no spin–orbit coupling, and no vibration or temperature. Neighbours are listed out to 3.40 Å, or to 1.22 times the nearest one's distance if that is more.", "known_errors": "No segregation energy has been checked directly. The changes that they imply in an intrinsic fault's energy missed their check against four measured alloys of Cu and Ag, with 5 to 10% of solute: all fell, as measured, but the median error was 75% (8 mJ/m²), and the three of Cu fell too far. Wider or longer cells, or denser k-meshes, moved the energies of ten substitutional solutes in nonmagnetic elemental metals by 0.005 eV (5%) on average, and at most by 0.02. Larger cells weren't tried in compounds. A search with three times the starts and no symmetry changed one of 13 cases drawn at random, none of them an interstitial, by over 0.01 eV. That was Ni in TiN, by 0.06, which can leave its site in several directions. A metal's expansion is an estimate, corrected by the finer mesh's stress and a guessed stiffness, and can differ by 0.05 Å from its relaxed structure's.", "segregation_energy_on_the_site_nearest_the_fault's_middle_eV": {"r2SCAN": -0.001, "PBEsol": -0.026, "RPBE": -0.02}, "agreement": "A method is within 0.01 of zero, so the sign is unsure. They span 0.025, or 160% of their mean size.", "lowest_site_near_the_fault": {"height_ang": -3.46, "segregation_energy_eV": {"r2SCAN": -0.033, "PBEsol": -0.039, "RPBE": -0.034}}, "sites": [{"height_ang": -1.17, "segregation_energy_eV": {"r2SCAN": -0.001, "PBEsol": -0.026, "RPBE": -0.02}, "r2SCAN": {"without_the_guest": {"stacking": "hexagonal", "neighbours_ang": "6 Pt at 2.787, 3 Pt at 2.806, 3 Pt at 2.832", "bader_charge_e": -0.01}, "neighbours_ang": "6 Pt at 2.754, 3 Pt at 2.765, 3 Pt at 2.786", "move_off_the_site_ang": 0.05, "bader_charge_e": 1.01, "segregation_on_the_coarser_mesh_eV": 0.018}}, {"height_ang": -3.46, "segregation_energy_eV": {"r2SCAN": -0.033, "PBEsol": -0.039, "RPBE": -0.034}, "r2SCAN": {"without_the_guest": {"stacking": "cubic", "neighbours_ang": "3 Pt at 2.781, 6 Pt at 2.787, 3 Pt at 2.806", "bader_charge_e": 0.01}, "neighbours_ang": "3 Pt at 2.740, 6 Pt at 2.755, 3 Pt at 2.771", "move_off_the_site_ang": 0.05, "bader_charge_e": 1.04, "segregation_on_the_coarser_mesh_eV": -0.036}}, {"height_ang": -5.73, "segregation_energy_eV": {"r2SCAN": -0.015}, "r2SCAN": {"without_the_guest": {"stacking": "cubic", "neighbours_ang": "6 Pt at 2.783, 6 Pt at 2.787", "bader_charge_e": 0.0}, "neighbours_ang": "3 Pt at 2.735, 3 Pt at 2.743, 6 Pt at 2.755", "move_off_the_site_ang": 0.0, "bader_charge_e": 1.04, "segregation_on_the_coarser_mesh_eV": -0.044}}, {"height_ang": -10.28, "segregation_energy_eV": {"r2SCAN": 0.002}, "r2SCAN": {"without_the_guest": {"stacking": "cubic", "neighbours_ang": "12 Pt at 2.787", "bader_charge_e": 0.0}, "neighbours_ang": "6 Pt at 2.745, 6 Pt at 2.756", "move_off_the_site_ang": 0.0, "bader_charge_e": 1.03, "segregation_on_the_coarser_mesh_eV": -0.005}}, {"height_ang": -12.56, "role": "the reference", "stands_at_eV": 0.0, "r2SCAN": {"without_the_guest": {"stacking": "cubic", "neighbours_ang": "12 Pt at 2.787", "bader_charge_e": 0.0}, "neighbours_ang": "6 Pt at 2.746, 6 Pt at 2.755", "move_off_the_site_ang": 0.0, "bader_charge_e": 1.03}}], "change_in_the_fault's_energy_for_each_percent_of_those_sites_mJ_per_m2": {"about": "It's an estimate for dilute guests spread at random, with no segregation. One part sums the energies on the 6 atomic planes of Pt nearest the fault, and is uncertain by about 0.7, from the reference alone. The other is from the fault's own stress, as each per cent changes the lattice by −0.03%, taken as alike along all axes.", "r2SCAN": -3.6, "its_parts": {"from_the_sites": -2.4, "from_the_lattice": -1.2}}, "relaxation_volume_at_the_reference_from_the_cell's_pressure_r2SCAN_ang3": -1.4, "clean_fault_r2SCAN": {"energy_mJ_per_m2": 336, "expansion_along_the_normal_ang": 0.08, "volume_for_each_site_ang3": 15.36}, "perfect_crystal_r2SCAN": {"space_group": "Fm-3m (225)", "unstrained_cell_to_which_the_indices_refer": {"a_ang": 3.942, "b_ang": 3.942, "c_ang": 3.942, "alpha": 90.0, "beta": 90.0, "gamma": 90.0}, "bulk_modulus_at_fixed_shape_and_sites_GPa": 271}, "structures_r2SCAN": {"about": "The atoms are those nearest the guest, in Å from it, with z along the fault's normal.", "cell_ang": [[8.361, -4.827, 0.0], [0.0, 9.655, 0.0], [0.0, 0.0, 25.116]], "at_a_height_of_-1.17_ang": ["Ga 0.000 0.000 0.000", "Pt 1.366 2.392 -0.043", "Pt 2.754 -0.013 -0.043", "Pt -1.388 -2.378 -0.043", "Pt 1.388 -2.378 -0.043", "Pt -2.754 -0.013 -0.043", "Pt -1.366 2.392 -0.043", "Pt 1.396 0.806 2.247", "Pt 0.000 -1.612 2.247", "Pt -1.396 0.806 2.247", "Pt 1.375 0.794 -2.289", "Pt 0.000 -1.588 -2.289", "Pt -1.375 0.794 -2.289", "Pt -2.798 -1.615 2.282", "Pt 2.798 -1.615 2.282", "Pt 0.000 3.231 2.282", "Pt -2.810 -1.623 -2.341", "Pt 2.810 -1.623 -2.341", "Pt 0.000 3.245 -2.341", "Pt 0.000 0.000 4.557", "Pt 4.166 2.405 -0.052", "Pt 0.000 -4.810 -0.052", "Pt -4.166 2.405 -0.052", "Pt 2.782 3.219 2.278", "Pt 4.179 0.799 2.278", "Pt -1.397 -4.019 2.278", "Pt 1.397 -4.019 2.278", "Pt -4.179 0.799 2.278", "Pt -2.782 3.219 2.278", "Pt 2.767 3.212 -2.345"], "at_the_reference": ["Ga 0.000 0.000 0.000", "Pt 1.376 0.794 -2.240", "Pt -1.376 -0.794 2.240", "Pt 1.376 -0.794 2.240", "Pt 0.000 -1.588 -2.240", "Pt 0.000 1.588 2.240", "Pt -1.376 0.794 -2.240", "Pt 1.378 2.386 0.000", "Pt 2.755 0.000 0.000", "Pt -1.378 -2.386 0.000", "Pt 1.378 -2.386 0.000", "Pt -2.755 0.000 0.000", "Pt -1.378 2.386 0.000", "Pt 2.807 1.621 2.275", "Pt -2.807 -1.621 -2.275", "Pt 0.000 -3.241 2.275", "Pt 2.807 -1.621 -2.275", "Pt -2.807 1.621 2.275", "Pt 0.000 3.241 -2.275", "Pt 1.394 0.805 4.528", "Pt -1.394 -0.805 -4.528", "Pt 0.000 -1.610 4.528", "Pt 1.394 -0.805 -4.528", "Pt -1.394 0.805 4.528", "Pt 0.000 1.610 -4.528", "Pt -4.165 -0.790 2.270", "Pt 2.767 3.212 -2.270", "Pt -2.767 -3.212 2.270", "Pt 4.165 0.790 -2.270", "Pt -1.398 -4.002 -2.270"]}, "run_times": ["r²SCAN relaxation of the perfect crystal, in the DFT code (1 atoms): 16 s on 8 vCPUs (AMD EPYC).", "r²SCAN relaxation of a fault, with single points of it and of the perfect crystal, in the DFT code (11 atoms): 445 s on 16 vCPUs (AMD EPYC).", "a search of a guest's sites and forms on the learned potential PET-MAD (132 atoms): 71 s on 16 vCPUs (AMD EPYC).", "r²SCAN runs of the wide cell without a guest, in the DFT code, 2 runs (132 atoms): 88 to 540 s each on 16 vCPUs (AMD EPYC, Intel Xeon 6975P-C).", "r²SCAN relaxation and single point of a guest at one site, in the DFT code, 5 runs (132 atoms): 1,443 to 2,977 s each on 16 vCPUs (AMD EPYC, Intel Xeon, Intel Xeon 6975P-C).", "PBEsol search for the perfect crystal's volume, in the DFT code (1 atoms): 5 s on 8 vCPUs (AMD EPYC).", "PBEsol single points on r²SCAN's structures, in the DFT code, 3 runs (132 atoms): 356 to 742 s each on 16 vCPUs (AMD EPYC, AMD EPYC 9755, Intel Xeon 6975P-C).", "RPBE search for the perfect crystal's volume, in the DFT code (1 atoms): 5 s on 8 vCPUs (AMD EPYC).", "RPBE single points on r²SCAN's structures, in the DFT code, 3 runs (132 atoms): 442 to 924 s each on 16 vCPUs (AMD EPYC 9755, Intel Xeon 6975P-C)."]}